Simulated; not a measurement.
{"formula": "NbAgAu2", "space_group": "P4/mmm", "property": "relaxed structure and formation energy", "method": {"name": "r²SCAN", "program": "our DFT code", "known_error": "On alloys and other crystals with few anions or none in our tests, it missed measured formation enthalpies by 0.05 eV per atom and volumes by 1.5% on average. Its competing phases and elements may have used any of our builds. Put on one zero, their energies agreed within 0.13 meV per atom in nine of ten, but about one magnetic run in fifty ended in another state."}, "notes": ["A learned potential took the relaxation's first steps, and DFT finished it. No distortion of lower symmetry was looked for, except any that an order of spins or orbitals brings, so the crystal may be unstable against one.", "The values with spin–orbit coupling rest on a further run, with no atom moved. All the others leave it out. In our tests on six compounds, our DFT code and VASP differed by 0.01 eV per atom on average in the coupling's effect on the formation energy.", "The hull is built from a list of measured and predicted phases of these elements, in the same method. Most of those were relaxed by a learned potential and then loosely by DFT, which in a few left the potential's cell as it was.", "In our tests the cohesive energies of 22 transition metals missed by 0.4 eV per atom on average, and a compound carries its elements' errors in proportion.", "The states at the Fermi level are averaged over about 0.1 eV.", "The formation energy is relative to bcc Nb, fcc Ag and fcc Au.", "Our list of phases has no other structure of this formula, so none was compared."], "structure": {"cell": {"a": 2.903, "c": 8.25}, "sites": [["Nb", "1a", 0, 0, 0], ["Ag", "1b", 0, 0, 0.5], ["Au", "2h", 0.5, 0.5, 0.2458]], "relaxed_in": "r²SCAN", "before_relaxation": {"source": "a calculated one from the Alexandria database", "space_group": "P4/mmm", "cell": {"a": 2.922, "c": 8.36}, "sites": [["Nb", "1a", 0, 0, 0], ["Ag", "1b", 0, 0, 0.5], ["Au", "2h", 0.5, 0.5, 0.2446]]}}, "values": {"formation_energy_eV_per_atom": -0.115, "energy_above_hull_meV_per_atom": 19, "cohesive_energy_eV_per_atom": 4.15, "band_gap_eV": 0.0, "states_at_fermi_level_per_eV_per_atom": 0.59, "unenhanced_sommerfeld_coefficient_mJ_per_K2_per_mol_of_atoms": 1.39, "density_g_per_cm3": 14.21, "volume_Å3_per_atom": 17.38, "magnetic_order": "none", "formation_energy_with_spin_orbit_eV_per_atom": -0.133, "band_gap_with_spin_orbit_eV": 0.0, "states_at_fermi_level_with_spin_orbit_per_eV_per_atom": 0.62, "dimensions_of_bonding": 3, "is_polar": false, "nearest_neighbours_Å": {"Nb–Au": 2.89, "Ag–Ag": 2.9}, "neighbours": {"Nb": "8 Au at 2.89 Å and 4 Nb at 2.90 Å [cuboctahedron]", "Ag": "4 Ag at 2.90 Å and 8 Au at 2.93 Å [cuboctahedron]", "Au": "4 Nb at 2.89 Å, 4 Au at 2.90 Å and 4 Ag at 2.93 Å [cuboctahedron]"}, "lowest_mixture_of_other_formulas": [{"formula": "NbAu2", "space_group": "P6/mmm", "share_of_atoms": 0.562, "formation_energy_eV_per_atom": -0.168, "structure_is_from": "the Materials Project"}, {"formula": "Ag3Au", "space_group": "Pm-3m", "share_of_atoms": 0.333, "formation_energy_eV_per_atom": -0.059, "structure_is_from": "the Materials Project"}, {"formula": "Nb3Au2", "space_group": "I4/mmm", "share_of_atoms": 0.104, "formation_energy_eV_per_atom": -0.193, "structure_is_from": "the Materials Project"}], "energy_above_that_mixture_meV_per_atom": 19}, "notes_on_the_results": {"notes": ["No lower state came from starting with parallel or opposed spins."]}, "run_times": {"relaxation_and_ground_state": ["The learned potential PET-MAD, first guess at the structure, which DFT may not use (4 atoms): 13 s on 4 vCPUs (Intel Xeon).", "Our DFT code, r²SCAN single point, 11 runs: from 5 s (4 atoms, 432 k-points, light settings) to 20 s (8 atoms, 288 k-points, spin-polarised, light settings) on 4 vCPUs (AMD EPYC), summing to 1.9 min.", "Our DFT code, r²SCAN relaxation (4 atoms, 486 k-points, 6 steps): 10 s on 4 vCPUs (AMD EPYC).", "Our DFT code, r²SCAN relaxation (4 atoms, 3,072 k-points, 6 steps): 13 s on 16 vCPUs (AMD EPYC).", "Our DFT code, r²SCAN single point with band energies (4 atoms, 600 k-points, bands at 288 k-points): 7 s on 4 vCPUs (AMD EPYC).", "Our DFT code, r²SCAN single point with density of states (4 atoms, 2,000 k-points): 12 s on 4 vCPUs (AMD EPYC).", "Our DFT code, r²SCAN+SOC single point with density of states (4 atoms, 2,000 k-points): 17 s on 16 vCPUs (AMD EPYC).", "Together these used 18 vCPU-minutes."]}}